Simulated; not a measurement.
{"formula": "Cs2Pt3S4", "space_group": "Fmmm", "property": "effective masses", "method": {"name": "r²SCAN+rVV10 without spin–orbit coupling or phonons, as the bare bands' conductivity masses, averaged over each edge's carriers at 300 K", "program": "The DFT code and BoltzTraP2 26.3.1", "known_error": "In our tests against HSE06 with spin–orbit coupling, r²SCAN's mean masses were 8% off for the electrons of 12 semiconductors and 13% off for the holes of nine, which were mostly too light."}, "notes": ["A carrier's mass is the harmonic mean over directions.", "The distance to the next band is the least at one k-point, among the states within 0.1 eV of the edge.", "Spin–orbit coupling on its heavy atoms can change the masses markedly.", "Coordinates of k are in the reciprocal axes of the conventional cell.", "The remaining notes are on the crystal's structure and ground state.", "The gap in r²SCAN+rVV10 is typically 20 to 30% too narrow, by our tests."], "caution": "The crystal's structure or ground state is in some doubt; see the notes after the results.", "values": {"electron_mass_mₑ": 1.3, "electron_masses_by_direction_mₑ": {"along a": 0.67, "along b": 2.1, "along c": 2.4}, "electron_density_of_states_mass_mₑ": 3.6, "effective_density_of_conduction_states_at_300_K_per_cm3": 1.7e+20, "conduction_bottom_at": "near k = (0.39, 0.05, 1)", "distance_to_the_next_conduction_band_eV": 0.14, "hole_mass_mₑ": 1.5, "hole_masses_by_direction_mₑ": {"along b": 1.3, "along c": 1.4, "along a": 2.3}, "hole_density_of_states_mass_mₑ": 1.4, "effective_density_of_valence_states_at_300_K_per_cm3": 4.2e+19, "valence_top_at": "zone-boundary point k = (0, 1, 1)", "distance_to_the_next_valence_band_eV": 0.32}, "structure": {"cell": {"a": 6.414, "b": 10.937, "c": 13.447}, "sites": [["Cs", "8i", 0, 0, 0.3444], ["Pt", "4a", 0, 0, 0], ["Pt", "8e", 0.25, 0.25, 0], ["S", "16m", 0, 0.168, 0.1098]], "relaxed_in": "r²SCAN+rVV10", "starting_structure": "a measured one from the Crystallography Open Database"}, "ground_state": {"method": "r²SCAN+rVV10", "program": "dft", "energy_above_hull_meV_per_atom": 0, "magnetic_order": "none"}, "notes_on_the_results": {"notes": ["The remaining notes are on the crystal's structure and ground state.", "Learned potentials relaxed some other structures of this formula and put them higher, and DFT didn't calculate them, so one may still be lower."]}, "run_times": {"this_property": ["r²SCAN+rVV10 single point with band energies, 2 runs (9 atoms, 45 k-points): 6 s (bands at 1 k-point) and 15 s (bands at 48 k-points) on 4 vCPUs (AMD EPYC).", "r²SCAN+rVV10 single point with band energies, 4 runs (9 atoms, 45 k-points): from 11 s (bands at 270 k-points) to 18 s (bands at 320 k-points) on 16 vCPUs (AMD EPYC), summing to 55 s.", "BoltzTraP2, band interpolation and Boltzmann transport (9 atoms, 6 bands, 530 irreducible k-points): 4 s on 4 vCPUs (AMD EPYC).", "Together these used 16 vCPU-minutes."]}}